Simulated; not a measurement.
{"formula": "HgBePO4", "space_group": "Pna2_1", "property": "band gap", "method": {"name": "HSE06, without phonons or spin–orbit coupling, but for the values that name the coupling", "program": "dft", "known_error": "In our tests HSE06 closed several narrow gaps, of up to 0.3 eV, and an optical one of 0.75 eV. A zero can also be false where the real crystal has a lower symmetry."}, "notes": ["The calculation keeps the crystal's symmetry, so it could miss a gap that needs orbitals or charges to order, or atoms to pair."], "caution": "The crystal's structure or ground state is in some doubt; see the notes after the results.", "values": {"band_gap_eV": 0.0, "band_gap_with_spin_orbit_eV": 0.0}, "structure": {"cell": {"a": 9.58, "b": 7.636, "c": 4.663}, "sites": [["Hg", "4a", 0.0703, 0.0566, 0], ["Be", "4a", 0.1303, 0.3608, 0.4882], ["P", "4a", 0.1682, 0.5669, 0.985], ["O", "4a", 0.0337, 0.6704, 0.9379], ["O", "4a", 0.1682, 0.3941, 0.8179], ["O", "4a", 0.1906, 0.5254, 0.3055], ["O", "4a", 0.2071, 0.18, 0.3845]], "relaxed_in": "r²SCAN", "starting_structure": "a guess, made by putting other elements into another crystal's structure, and relaxing or resizing it with learned potentials"}, "ground_state": {"method": "r²SCAN", "program": "dft", "energy_above_hull_meV_per_atom": 6, "band_gap_eV": 0.0, "band_gap_with_spin_orbit_eV": 0.0, "magnetic_order": "none"}, "notes_on_the_results": {"notes": ["The valence and conduction bands overlap, by at least 0.03 eV.", "When HSE06 is made self-consistent with spin–orbit coupling, any gap is still under 0.05 eV.", "The remaining notes are on the crystal's structure and ground state.", "The ground state's bands, in r²SCAN, touch or overlap only slightly, and that functional can close a real gap."]}, "run_times": {"this_property": ["HSE06 single point with band energies (28 atoms, 54 k-points, bands at 5 k-points): 97 s on 16 vCPUs (Intel Xeon).", "HSE06+SOC single point with band energies (28 atoms, 54 k-points, bands at 3 k-points): 18 min on 16 vCPUs (Intel Xeon).", "Together these used 5.4 vCPU-hours."]}}